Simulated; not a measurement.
{"formula": "LaMoO4", "space_group": "Cmcm", "property": "surface energy and band edges", "of": {"face": "(1 0 0)", "termination": "half a plane of LaMoO4, with LaMoO4 at 1.98 Å beneath it as cut"}, "method": {"name": "r²SCAN+U (U = 2.7 eV on Mo) on a slab", "program": "dft", "known_error": "Magnets with a gap are untested, and on ten faces of other crystals ionisation energies were on average 0.8 eV too low in r²SCAN and 0.4 eV off in HSE06, and up to 1.7 and 1.1 too low. No slab in those tests had a U."}, "notes": ["The slab was started in the crystal's magnetic order, and no other was tried at the face.", "The band edges are the crystal's own, and leave out the face's states in the gap.", "The moments are sizes, for each element's outermost atoms, however deep those lie. Each is within a sphere whose radius is about 0.4 of its atom's shortest bond, so a change in that bond at the face changes the value by that alone.", "The cut leaves half of one plane on each side, and a face that ends in a whole plane can have very different values.", "The cut breaks 8.6 La–O (2.41 Å) and 4.3 Mo–O (2.05 Å) bonds per nm², for the two new faces together.", "The slab is bare and stoichiometric. A learned potential (PET-OMat) chose its cut and starting positions, from which r²SCAN+U relaxed it, with its middle held. A reconstruction may have been missed.", "The remaining notes are on the crystal's structure and ground state.", "The gap in r²SCAN+U may be too narrow, but a U on Mo or W can also open a gap in a crystal that is really a metal.", "r²SCAN+U can choose the wrong magnetic order, or give one to a crystal that really has none.", "A U can give moments to a compound with one d electron that really has none, as it does the metal SrVO₃, and VO₂, whose ions really pair."], "caution": "Some of these results are doubtful; see the notes after them.", "values": {"surface_energy_J_per_m2": 0.69, "ionisation_energy_eV": 4.93, "electron_affinity_eV": 3.42, "gap_at_face_eV": 1.04, "filled_surface_states_above_valence_top_eV": 0.48, "tensile_surface_stress_averaged_over_directions_N_per_m": 1.4, "outer_atoms_move_out_from_slab_middle_A": {"O": {"least": -0.22, "greatest": 0.29}, "Mo": -0.25, "La": -0.14}, "moment_within_spheres_of_topmost_atoms_μB": {"Mo": 0.4}, "their_moment_within_spheres_in_the_crystal_μB": {"Mo": 0.45}}, "structure": {"cell": {"a": 3.953, "b": 10.797, "c": 8.573}, "sites": [["La", "4a", 0, 0, 0], ["Mo", "4c", 0, 0.2988, 0.25], ["O", "4c", 0, 0.134, 0.25], ["O", "4c", 0, 0.8479, 0.25], ["O", "8f", 0, 0.3808, 0.0564]], "relaxed_in": "r²SCAN+U (U = 2.7 eV on Mo)", "starting_structure": "a calculated one from the Alexandria database", "slab": {"atoms": 216, "thickness_A": 17.8, "surface_cell": {"a": 8.57, "b": 21.59, "gamma": 90.0}}}, "ground_state": {"method": "r²SCAN+U", "program": "dft", "energy_above_hull_meV_per_atom": 54, "magnetic_order": "antiferromagnetic"}, "notes_on_the_results": {"notes": ["A calculation of the band edges in HSE06 failed.", "In the slab's middle, the orbitals that have a U started from the crystal's own filling. Near its faces they went on from a thinner slab's, which had started from that too. The free atoms were slightly shaken. Some or all of the outer Mo ions ended in another filling than the crystal's. The outer ions' other fillings weren't searched, and one may lie lower.", "Another cut of this face gives 0.74 J/m².", "The remaining notes are on the crystal's structure and ground state.", "The crystal's relaxation began in space group P2_1/c with 24 atoms in the primitive cell, and ended within 0.03 Å of the higher symmetry of space group Cmcm.", "Another structure of this formula, one from Alexandria in space group C2/c, lies 44 meV per atom below the crystal."]}, "run_times": {"this_property": ["The learned potential PET-OMat, first guess at the structure, which DFT may not use (24 atoms): 11 s on 4 vCPUs (AMD EPYC).", "The learned potential PET-OMat, screening and relaxations of candidate slabs, 6 runs: from 8 s (at most 96 atoms) to 8.7 min (at most 96 atoms, 9 faces) on 16 vCPUs, summing to 20 min.", "r²SCAN+U relaxation in a fixed cell, 10 runs (spin-polarised): from 57 s (24 atoms, 39 k-points, 6 steps) to 21 min (144 atoms, 2 k-points, cell with vacuum, 15 steps) on 16 vCPUs (AMD EPYC), summing to 71 min.", "r²SCAN+U single point, 13 runs (spin-polarised): from 16 s (24 atoms, 45 k-points) to 7.7 min (216 atoms, 3 k-points, cell with vacuum) on 16 vCPUs (AMD EPYC), summing to 28 min.", "r²SCAN+U single point with band energies, 4 runs (spin-polarised): from 15 s (24 atoms, 24 k-points, bands at 1 k-point) to 26 min (216 atoms, 3 k-points, bands at 11 k-points, cell with vacuum) on 16 vCPUs (AMD EPYC), summing to 52 min.", "HSE06 single point with band energies, 2 runs (24 atoms, 24 k-points, bands at 4 k-points, spin-polarised): 58 to 79 s each on 16 vCPUs (AMD EPYC).", "PBEsol+U single point, 2 runs (24 atoms, 6 k-points, spin-polarised): 12 to 13 s each on 4 vCPUs (AMD EPYC).", "PBEsol+U search for the lowest filling of the orbitals (24 atoms, 6 k-points, spin-polarised, light settings): 80 s on 4 vCPUs (AMD EPYC).", "HSE06 single point (48 atoms, 6 k-points, spin-polarised, cell with vacuum): 62 min on 16 vCPUs (AMD EPYC).", "HSE06 single point (144 atoms, 2 k-points, spin-polarised, cell with vacuum): 3.3 h on 32 vCPUs (Intel Xeon).", "HSE06 single point, out of memory (144 atoms, 2 k-points, spin-polarised, cell with vacuum): 29 s on 16 vCPUs (AMD EPYC).", "Together these used 169 vCPU-hours.", "These runs were for 4 cuts of its faces together."]}}